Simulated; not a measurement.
{"subject": "A step of wet etching: the Si–O bond of SiF₃–OH, attacked in water by H₂PO₄⁻, with 3 further water molecules", "context": "The molecule can be a dissolved product of etching. The etchant is met in hot phosphoric acid. Clusters and etchants are crossed systematically, so this needn't be a workable etch, and one step's rate isn't a film's etch rate.", "cluster_smiles": "F[Si:1](F)(F)[OH:2]", "etchant_smiles": "[O-:3]P(O)(O)=O", "numbered_atoms": "1 is the centre, 2 leaves it, and 3 or an atom like it attacks. Protons on N, O, S and halogens are free to move, so the names are of the starting forms.", "total_charge": -1, "method": {"search": "A learned potential (OrbMol-v2), with a correction for the solvent that we fitted to DFT, searched at random for the complexes, intermediates and saddles, with protons passing directly or by way of the other molecules. It kept only paths on which the named etchant breaks the named bond, though a water may bind the centre too, and which leave the cluster's other bonds whole. So an attack by another of the molecules, on another bond or on a capping group may be faster. Most of that search ran on a quicker network that we taught to copy the potential, which then refined the lowest. All structures are closed shells, so no path by way of radicals, or of the solid's own electrons and holes, was searched.", "structures_and_vibrations": "B3LYP-D4 in PySCF, in a C-PCM continuum of water with SMD's radii (but at least 2 Å for metals), then converged the lowest candidates, followed each saddle downhill to both its ends by relaxations in short steps, and gave the vibrations, by differences of its forces. Its basis is def2-SVP on H to F, and def2-TZVP on heavier atoms without the main groups' f functions, with diffuse functions on N, chalcogens and halogens. Every structure, vibration and energy here is from DFT or beyond. ", "energies": "Final energies are single points by PySCF, in the def2-TZVPD basis with density fitting, in SMD's continuum of water at 25 °C, with SMD18's radii for Br and I and at least 2 Å for each metal. Elements past Kr have def2's scalar-relativistic core potentials, and there is no other relativity, no spin–orbit coupling and no counterpoise correction. The second continuum is C-PCM, with 1.2 times the van der Waals radii (1.32 Å for H, and at least 2.4 Å for metals) and no surface tensions. The values in a vacuum are on the same structures. There most ions with two or more negative charges don't bind their last electrons, which only the basis holds in. CCSD(T) is a composite estimate of its basis limit in a vacuum, with ωB97M-V's solvation energy added: Hartree–Fock in quadruple zeta, MP2's correlation extrapolated from triple and quadruple zeta (both by PySCF), and Psi4's DLPNO-CCSD(T) less its local MP2 in triple zeta, with its normal cut-offs, but for a tight one on pairs and looser ones on triples. The bases are jun-cc-pV(n+d)Z for H, B to F and Al to Cl, cc-pwCVnZ for the d block, and aug-cc-pwCVnZ less its highest diffuse shell for the heavier p block, with core potentials from Cu on. The d block's outer cores and the heavier p block's d shells are correlated, and other cores are frozen. On 14 small reactions of ours, the local approximation was 0.014 eV (0.6% of their mean size) from canonical CCSD(T) on average, and at most 0.04 eV (3%), and bound every complex a little too weakly.", "charges_and_bond_orders": "Charges, Wiberg's bond orders (both in intrinsic atomic orbitals) and frontier levels are ωB97M-V's in SMD. Atoms are numbered by their lines in that point's own structure, and angles are in degrees.", "free_energies": "A free energy adds to each method's energy the zero-point and thermal terms of a rigid rotor and harmonic oscillator, with Grimme's free-rotor entropy for soft modes, at 1 mol/L. Each state is the lowest arrangement that was found for it, with no symmetry number or entropy of conformers, so values are for one bond. Changes of conformer and of hydrogen bonds, the moves of protons away from an intermediate's centre or within the reactants' and products' complexes, and a metal's uptake of water are all taken to be fast.", "barriers_and_rates": "The barrier is the largest rise in free energy along the path, from the separate reactants, their complex, or any intermediate that is reached before that rise's top. B3LYP-D4, with estimated thermal terms, judges which minima off the path are so reached. But where such a minimum seemed deep enough to raise the barrier, and its way in lay within about 30 kJ/mol of that top, ωB97M-V at 25 °C settles it for all methods. Every method's barrier is along the path that is lowest by ωB97M-V, which needn't be its own lowest. Rates are Eyring's, with no tunnelling or recrossing. The continuum is that of pure water at 25 °C at every temperature, which is a rough stand-in for a hot or concentrated bath, and its own entropy is counted in the energy. Bringing molecules together costs a gas's entropy here, so a barrier from the separate reactants probably grows too fast with temperature, by roughly 15 kJ/mol in 100 K, and these rates give no reliable activation energy."}, "known_errors": "These calculations missed their check against measurements, in every method. On 31 measured rates of molecules in water, ωB97M-V's barriers are 13 kJ/mol (17%) off on average, which is over a hundredfold in rate. It orders 49 of 53 clearly different pairs of molecules' rates rightly, but its differences are about as far off as the measured ones are large. Against 19 etch rates of Si, Ge and their compounds, each taken as one site's barrier, it's 27 kJ/mol (30%) off, and orders only 16 of 21 clear pairs rightly, so it doesn't predict selectivities. Its 22 activation energies are 30 kJ/mol (51%) too low on average. No molecule tested an oxidation, fluoride's attack on Si, or any bond of Si or Ge but Si–O, and nothing tested HfO₂, ZrO₂, a low-k film or any III–V compound but AlN. For Si–O bonds, ωB97M-V's barriers are 13 kJ/mol (19%) too high on average for four methylsiloxanes with H₃O⁺ and OH⁻, but 30 (30%) too low against six etch rates of silica. In our own tests, three new searches in place of the one, with an earlier and less thorough way of following them up, moved 102 barriers by 4 kJ/mol (6%) on average, 13 of them by over 10, and by at most 26. Converging and vibrating the structures again in a triple-zeta basis on every atom moved 21 smaller cases' barriers by 1.2 kJ/mol (1.4%) on average, and by at most 4. The forces leave out the grid's response. Adding it, on a finer grid, moved 34 structures' free energies by 0.3 kJ/mol on average (0.4% of a typical barrier), and by at most 3.", "separate_reactants": {"about": "The zero of every level is the cluster alone at 1 mol/L, and the etchant together with its waters at 1 mol/L, each in the continuum.", "cluster": {"centre": "Si2", "centre's_charge": 2.16, "centre's_neighbours": [{"atoms": "Si2–O1", "group": "OH, which leaves", "length_ang": 1.594, "bond_order": 0.82, "charge": -0.9, "hydrogen_bonds_accepted": 0}, {"atoms": "Si2–F3", "group": "F", "length_ang": 1.586, "bond_order": 0.66, "charge": -0.57, "hydrogen_bonds_accepted": 0, "angle_from_the_leaving_atom": 114}, {"atoms": "Si2–F4", "group": "F", "length_ang": 1.586, "bond_order": 0.66, "charge": -0.57, "hydrogen_bonds_accepted": 0, "angle_from_the_leaving_atom": 114}, {"atoms": "Si2–F5", "group": "F", "length_ang": 1.582, "bond_order": 0.66, "charge": -0.57, "hydrogen_bonds_accepted": 0, "angle_from_the_leaving_atom": 108}], "highest_filled_eV": -13.021, "lowest_empty_eV": 0.587}, "etchant_with_its_waters": {"molecules": "H₂PO₄⁻ + 3 H₂O", "highest_filled_eV": -10.132}}, "mechanism": "associative: the centre takes a new group, and the bond breaks afterwards", "lowest_path_found": [{"point": "the reactants' complex", "molecules": "SiOF₃⁻ + H₃PO₄ + 3 H₂O", "free_energy_at_25_C_kJ_per_mol": {"ωB97M-V": 5.0, "PBE0-D3(BJ)": -1.6, "r²SCAN-D4": -4.7, "LC-ωPBE-D3(BJ)": 3.3, "ωB97M-V in C-PCM": -2.5}, "energy_without_thermal_terms_by_ωB97M-V_kJ_per_mol": -48.4, "centre": "Si2", "centre's_charge": 2.06, "centre's_neighbours": [{"atoms": "Si2–O5", "group": "O, which leaves", "length_ang": 1.556, "bond_order": 1.02, "charge": -1.07, "hydrogen_bonds_accepted": 2}, {"atoms": "Si2–F1", "group": "F", "length_ang": 1.608, "bond_order": 0.62, "charge": -0.58, "hydrogen_bonds_accepted": 0, "angle_from_the_leaving_atom": 115}, {"atoms": "Si2–F3", "group": "F", "length_ang": 1.605, "bond_order": 0.63, "charge": -0.59, "hydrogen_bonds_accepted": 0, "angle_from_the_leaving_atom": 115}, {"atoms": "Si2–F4", "group": "F", "length_ang": 1.605, "bond_order": 0.62, "charge": -0.59, "hydrogen_bonds_accepted": 0, "angle_from_the_leaving_atom": 115}]}, {"point": "saddle 1", "what": "Between the two ends of its descents, Si2–O10 forms.", "unstable_mode_per_cm": "71i", "that_mode_mostly_changes": ["Si2–O10"], "free_energy_at_25_C_kJ_per_mol": {"ωB97M-V": 9.9, "PBE0-D3(BJ)": 9.7, "r²SCAN-D4": 4.0, "LC-ωPBE-D3(BJ)": 11.4, "ωB97M-V in C-PCM": 5.5}, "energy_without_thermal_terms_by_ωB97M-V_kJ_per_mol": -41.5, "centre": "Si2", "centre's_charge": 2.08, "centre's_neighbours": [{"atoms": "Si2–O5", "group": "OH, which leaves", "length_ang": 1.589, "bond_order": 0.87, "charge": -0.94, "hydrogen_bonds_accepted": 0}, {"atoms": "Si2–F1", "group": "F", "length_ang": 1.593, "bond_order": 0.64, "charge": -0.57, "hydrogen_bonds_accepted": 0, "angle_from_the_leaving_atom": 120}, {"atoms": "Si2–F3", "group": "F", "length_ang": 1.612, "bond_order": 0.61, "charge": -0.6, "hydrogen_bonds_accepted": 0, "angle_from_the_leaving_atom": 103}, {"atoms": "Si2–F4", "group": "F", "length_ang": 1.602, "bond_order": 0.62, "charge": -0.57, "hydrogen_bonds_accepted": 1, "angle_from_the_leaving_atom": 118}, {"atoms": "Si2–O10", "group": "O(P)", "length_ang": 2.58, "bond_order": 0.13, "charge": -1.04, "hydrogen_bonds_accepted": 1, "angle_from_the_leaving_atom": 83}]}, {"point": "intermediate 1", "what": "an adduct", "molecules": "SiH₃PO₅F₃⁻ + 3 H₂O", "free_energy_at_25_C_kJ_per_mol": {"ωB97M-V": -19.9, "PBE0-D3(BJ)": -17.1, "r²SCAN-D4": -21.2, "LC-ωPBE-D3(BJ)": -22.4, "ωB97M-V in C-PCM": -23.5}, "energy_without_thermal_terms_by_ωB97M-V_kJ_per_mol": -80.9, "centre": "Si2", "centre's_charge": 2.0, "centre's_neighbours": [{"atoms": "Si2–O5", "group": "OH, which leaves", "length_ang": 1.66, "bond_order": 0.73, "charge": -0.92, "hydrogen_bonds_accepted": 0}, {"atoms": "Si2–F1", "group": "F", "length_ang": 1.712, "bond_order": 0.48, "charge": -0.62, "hydrogen_bonds_accepted": 1, "angle_from_the_leaving_atom": 89}, {"atoms": "Si2–F3", "group": "F", "length_ang": 1.636, "bond_order": 0.6, "charge": -0.6, "hydrogen_bonds_accepted": 0, "angle_from_the_leaving_atom": 122}, {"atoms": "Si2–F4", "group": "F", "length_ang": 1.696, "bond_order": 0.52, "charge": -0.65, "hydrogen_bonds_accepted": 0, "angle_from_the_leaving_atom": 92}, {"atoms": "Si2–O9", "group": "O(P)", "length_ang": 1.688, "bond_order": 0.61, "charge": -0.99, "hydrogen_bonds_accepted": 0, "angle_from_the_leaving_atom": 122}]}, {"point": "saddle 2", "what": "Between the two ends of its descents, H19 moves from O8 to O5.", "unstable_mode_per_cm": "608i", "that_mode_mostly_changes": ["O5–H19", "O8–H19"], "free_energy_at_25_C_kJ_per_mol": {"ωB97M-V": 7.1, "PBE0-D3(BJ)": 2.8, "r²SCAN-D4": -1.1, "LC-ωPBE-D3(BJ)": 1.2, "ωB97M-V in C-PCM": 2.5}, "energy_without_thermal_terms_by_ωB97M-V_kJ_per_mol": -45.9, "note": "By ωB97M-V, with the thermal terms, it lies under a neighbouring minimum, and so is no barrier from that side.", "centre": "Si2", "centre's_charge": 2.03, "centre's_neighbours": [{"atoms": "Si2–O5", "group": "OH, which leaves", "length_ang": 1.767, "bond_order": 0.54, "charge": -0.83, "hydrogen_bonds_accepted": 1}, {"atoms": "Si2–F1", "group": "F", "length_ang": 1.64, "bond_order": 0.59, "charge": -0.6, "hydrogen_bonds_accepted": 0, "angle_from_the_leaving_atom": 90}, {"atoms": "Si2–F3", "group": "F", "length_ang": 1.68, "bond_order": 0.54, "charge": -0.64, "hydrogen_bonds_accepted": 0, "angle_from_the_leaving_atom": 179}, {"atoms": "Si2–F4", "group": "F", "length_ang": 1.633, "bond_order": 0.6, "charge": -0.6, "hydrogen_bonds_accepted": 0, "angle_from_the_leaving_atom": 90}, {"atoms": "Si2–O9", "group": "O(P)", "length_ang": 1.682, "bond_order": 0.64, "charge": -0.99, "hydrogen_bonds_accepted": 0, "angle_from_the_leaving_atom": 92}], "other_changing_bonds": [{"atoms": "O5–H19", "length_ang": 1.263, "bond_order": 0.36}, {"atoms": "O8–H19", "length_ang": 1.156, "bond_order": 0.47}], "other_imaginary_modes_counted_as_real_per_cm": ["45i"]}, {"point": "intermediate 2", "what": "an adduct", "molecules": "SiH₃PO₅F₃⁻ + 3 H₂O", "free_energy_at_25_C_kJ_per_mol": {"ωB97M-V": 7.4, "PBE0-D3(BJ)": 7.2, "r²SCAN-D4": 2.0, "LC-ωPBE-D3(BJ)": 4.7, "ωB97M-V in C-PCM": 5.0}, "energy_without_thermal_terms_by_ωB97M-V_kJ_per_mol": -56.9, "centre": "Si2", "centre's_charge": 2.04, "centre's_neighbours": [{"atoms": "Si2–O5", "group": "OH₂, which leaves", "length_ang": 1.848, "bond_order": 0.45, "charge": -0.73, "hydrogen_bonds_accepted": 0}, {"atoms": "Si2–F1", "group": "F", "length_ang": 1.622, "bond_order": 0.61, "charge": -0.59, "hydrogen_bonds_accepted": 0, "angle_from_the_leaving_atom": 86}, {"atoms": "Si2–F3", "group": "F", "length_ang": 1.619, "bond_order": 0.61, "charge": -0.59, "hydrogen_bonds_accepted": 0, "angle_from_the_leaving_atom": 87}, {"atoms": "Si2–F4", "group": "F", "length_ang": 1.684, "bond_order": 0.53, "charge": -0.61, "hydrogen_bonds_accepted": 1, "angle_from_the_leaving_atom": 174}, {"atoms": "Si2–O10", "group": "O(P)", "length_ang": 1.64, "bond_order": 0.68, "charge": -1.0, "hydrogen_bonds_accepted": 0, "angle_from_the_leaving_atom": 93}]}, {"point": "saddle 3", "what": "Between the two ends of its descents, Si2–O5 breaks.", "unstable_mode_per_cm": "70i", "that_mode_mostly_changes": ["Si2–O5"], "free_energy_at_25_C_kJ_per_mol": {"ωB97M-V": 23.8, "PBE0-D3(BJ)": 25.5, "r²SCAN-D4": 20.6, "LC-ωPBE-D3(BJ)": 25.9, "ωB97M-V in C-PCM": 19.2}, "energy_without_thermal_terms_by_ωB97M-V_kJ_per_mol": -33.0, "centre": "Si2", "centre's_charge": 2.11, "centre's_neighbours": [{"atoms": "Si2–O5", "group": "OH₂, which leaves", "length_ang": 2.759, "bond_order": 0.09, "charge": -0.81, "hydrogen_bonds_accepted": 0}, {"atoms": "Si2–F1", "group": "F", "length_ang": 1.598, "bond_order": 0.64, "charge": -0.58, "hydrogen_bonds_accepted": 0, "angle_from_the_leaving_atom": 174}, {"atoms": "Si2–F3", "group": "F", "length_ang": 1.585, "bond_order": 0.66, "charge": -0.57, "hydrogen_bonds_accepted": 0, "angle_from_the_leaving_atom": 74}, {"atoms": "Si2–F4", "group": "F", "length_ang": 1.585, "bond_order": 0.66, "charge": -0.56, "hydrogen_bonds_accepted": 0, "angle_from_the_leaving_atom": 73}, {"atoms": "Si2–O6", "group": "O(P)", "length_ang": 1.589, "bond_order": 0.78, "charge": -0.99, "hydrogen_bonds_accepted": 0, "angle_from_the_leaving_atom": 80}]}, {"point": "the products' complex", "molecules": "SiHPO₄F₃⁻ + 4 H₂O", "free_energy_at_25_C_kJ_per_mol": {"ωB97M-V": 17.9, "PBE0-D3(BJ)": 17.0, "r²SCAN-D4": 13.0, "LC-ωPBE-D3(BJ)": 19.2, "ωB97M-V in C-PCM": 13.6}, "energy_without_thermal_terms_by_ωB97M-V_kJ_per_mol": -34.9, "centre": "Si2", "centre's_charge": 2.14, "centre's_neighbours": [{"atoms": "Si2–O5", "group": "OH₂, which leaves", "length_ang": 3.254, "bond_order": 0, "charge": -0.78, "hydrogen_bonds_accepted": 1}, {"atoms": "Si2–F1", "group": "F", "length_ang": 1.588, "bond_order": 0.66, "charge": -0.57, "hydrogen_bonds_accepted": 0}, {"atoms": "Si2–F3", "group": "F", "length_ang": 1.583, "bond_order": 0.66, "charge": -0.56, "hydrogen_bonds_accepted": 0}, {"atoms": "Si2–F4", "group": "F", "length_ang": 1.582, "bond_order": 0.66, "charge": -0.57, "hydrogen_bonds_accepted": 0}, {"atoms": "Si2–O6", "group": "O(P)", "length_ang": 1.585, "bond_order": 0.79, "charge": -1.0, "hydrogen_bonds_accepted": 0}]}], "barrier": {"at_25_C_kJ_per_mol": {"ωB97M-V": 43.7, "PBE0-D3(BJ)": 43.1, "r²SCAN-D4": 42.2, "LC-ωPBE-D3(BJ)": 48.3, "ωB97M-V in C-PCM": 43.3}, "range_over_the_methods_kJ_per_mol": 6.1, "that_range_as_percent_of_ωB97M-V's_barrier": 14, "by_ωB97M-V_it_runs": "from intermediate 1 to saddle 3", "its_parts_by_ωB97M-V_kJ_per_mol": {"energy_in_a_vacuum": -47.9, "the_continuum": 95.8, "zero_point_energy": -1.2, "thermal_enthalpy": 1.4, "minus_T_times_entropy": -4.5}, "the_same_rise_by_the_structures'_B3LYP-D4_kJ_per_mol": 43.6}, "rates": [{"celsius": 25, "barrier_by_ωB97M-V_kJ_per_mol": 43.7, "log10_of_the_rate_per_second_with_1_mol_per_L_of_etchant": {"ωB97M-V": 5.1, "PBE0-D3(BJ)": 5.2, "r²SCAN-D4": 5.4, "LC-ωPBE-D3(BJ)": 4.3, "ωB97M-V in C-PCM": 5.2}, "log10_of_the_dilute_rate_constant_from_the_separate_reactants_by_ωB97M-V_L_per_mol_s": 8.6}, {"celsius": 80, "barrier_by_ωB97M-V_kJ_per_mol": 42.9, "log10_of_the_rate_per_second_with_1_mol_per_L_of_etchant": {"ωB97M-V": 6.5, "PBE0-D3(BJ)": 6.7, "r²SCAN-D4": 6.8, "LC-ωPBE-D3(BJ)": 5.8, "ωB97M-V in C-PCM": 6.7}}, {"celsius": 160, "barrier_by_ωB97M-V_kJ_per_mol": 46.8, "log10_of_the_rate_per_second_with_1_mol_per_L_of_etchant": {"ωB97M-V": 7.3, "PBE0-D3(BJ)": 7.1, "r²SCAN-D4": 7.7, "LC-ωPBE-D3(BJ)": 7.1, "ωB97M-V in C-PCM": 7.9}}], "other_minima": [{"point": "intermediate 3", "what": "an adduct", "molecules": "SiH₂O₂F₃⁻ + H₃PO₄ + 2 H₂O", "free_energy_at_25_C_kJ_per_mol": {"ωB97M-V": -17.3, "PBE0-D3(BJ)": -17.5, "r²SCAN-D4": -21.6, "LC-ωPBE-D3(BJ)": -19.2, "ωB97M-V in C-PCM": -24.1}, "energy_without_thermal_terms_by_ωB97M-V_kJ_per_mol": -81.3, "centre": "Si2", "centre's_charge": 2.01, "centre's_neighbours": [{"atoms": "Si2–O5", "group": "OH, which leaves", "length_ang": 1.675, "bond_order": 0.68, "charge": -0.89, "hydrogen_bonds_accepted": 1}, {"atoms": "Si2–F1", "group": "F", "length_ang": 1.704, "bond_order": 0.51, "charge": -0.65, "hydrogen_bonds_accepted": 0, "angle_from_the_leaving_atom": 92}, {"atoms": "Si2–F3", "group": "F", "length_ang": 1.638, "bond_order": 0.6, "charge": -0.6, "hydrogen_bonds_accepted": 0, "angle_from_the_leaving_atom": 119}, {"atoms": "Si2–F4", "group": "F", "length_ang": 1.703, "bond_order": 0.49, "charge": -0.62, "hydrogen_bonds_accepted": 1, "angle_from_the_leaving_atom": 89}, {"atoms": "Si2–O13", "group": "OH", "length_ang": 1.677, "bond_order": 0.67, "charge": -0.86, "hydrogen_bonds_accepted": 1, "angle_from_the_leaving_atom": 122}]}, {"point": "intermediate 4", "what": "an adduct", "molecules": "SiH₅PO₆F₃⁻ + 2 H₂O", "free_energy_at_25_C_kJ_per_mol": {"ωB97M-V": -11.8, "PBE0-D3(BJ)": -3.8, "r²SCAN-D4": -12.6, "LC-ωPBE-D3(BJ)": -13.5, "ωB97M-V in C-PCM": -20.7}, "energy_without_thermal_terms_by_ωB97M-V_kJ_per_mol": -78.9, "centre": "Si2", "centre's_charge": 1.94, "centre's_neighbours": [{"atoms": "Si2–O5", "group": "OH, which leaves", "length_ang": 1.721, "bond_order": 0.61, "charge": -0.89, "hydrogen_bonds_accepted": 1}, {"atoms": "Si2–F1", "group": "F", "length_ang": 1.723, "bond_order": 0.47, "charge": -0.62, "hydrogen_bonds_accepted": 1, "angle_from_the_leaving_atom": 95}, {"atoms": "Si2–F3", "group": "F", "length_ang": 1.687, "bond_order": 0.51, "charge": -0.65, "hydrogen_bonds_accepted": 0, "angle_from_the_leaving_atom": 96}, {"atoms": "Si2–F4", "group": "F", "length_ang": 1.686, "bond_order": 0.53, "charge": -0.64, "hydrogen_bonds_accepted": 0, "angle_from_the_leaving_atom": 94}, {"atoms": "Si2–O8", "group": "O(P)", "length_ang": 1.78, "bond_order": 0.5, "charge": -0.99, "hydrogen_bonds_accepted": 0, "angle_from_the_leaving_atom": 91}, {"atoms": "Si2–O13", "group": "OH₂", "length_ang": 1.931, "bond_order": 0.38, "charge": -0.69, "hydrogen_bonds_accepted": 0, "angle_from_the_leaving_atom": 178}]}], "ways_into_side_wells": [{"from": "the reactants' complex", "to": "an adduct", "point": "saddle 4", "what": "Between the two ends of its descents, Si2–O13 forms.", "unstable_mode_per_cm": "62i", "that_mode_mostly_changes": ["Si2–O13"], "free_energy_at_25_C_kJ_per_mol": {"ωB97M-V": 16.4, "PBE0-D3(BJ)": 17.2, "r²SCAN-D4": 12.0, "LC-ωPBE-D3(BJ)": 19.4, "ωB97M-V in C-PCM": 16.0}, "energy_without_thermal_terms_by_ωB97M-V_kJ_per_mol": -42.8, "centre": "Si2", "centre's_charge": 2.08, "centre's_neighbours": [{"atoms": "Si2–O5", "group": "OH, which leaves", "length_ang": 1.591, "bond_order": 0.84, "charge": -0.92, "hydrogen_bonds_accepted": 1}, {"atoms": "Si2–F1", "group": "F", "length_ang": 1.591, "bond_order": 0.65, "charge": -0.57, "hydrogen_bonds_accepted": 0, "angle_from_the_leaving_atom": 119}, {"atoms": "Si2–F3", "group": "F", "length_ang": 1.608, "bond_order": 0.62, "charge": -0.59, "hydrogen_bonds_accepted": 0, "angle_from_the_leaving_atom": 103}, {"atoms": "Si2–F4", "group": "F", "length_ang": 1.599, "bond_order": 0.63, "charge": -0.57, "hydrogen_bonds_accepted": 0, "angle_from_the_leaving_atom": 118}, {"atoms": "Si2–O13", "group": "OH₂", "length_ang": 2.592, "bond_order": 0.13, "charge": -0.78, "hydrogen_bonds_accepted": 0, "angle_from_the_leaving_atom": 82}]}, {"from": "an adduct", "to": "intermediate 3", "point": "saddle 5", "what": "Between the two ends of its descents, H15 moves from O13 to O10.", "unstable_mode_per_cm": "484i", "that_mode_mostly_changes": ["O10–H15", "O13–H15"], "free_energy_at_25_C_kJ_per_mol": {"ωB97M-V": 6.7, "PBE0-D3(BJ)": 3.5, "r²SCAN-D4": -1.7, "LC-ωPBE-D3(BJ)": 3.2, "ωB97M-V in C-PCM": 4.6}, "energy_without_thermal_terms_by_ωB97M-V_kJ_per_mol": -49.5, "centre": "Si2", "centre's_charge": 2.03, "centre's_neighbours": [{"atoms": "Si2–O5", "group": "OH, which leaves", "length_ang": 1.657, "bond_order": 0.72, "charge": -0.89, "hydrogen_bonds_accepted": 1}, {"atoms": "Si2–F1", "group": "F", "length_ang": 1.628, "bond_order": 0.6, "charge": -0.6, "hydrogen_bonds_accepted": 0, "angle_from_the_leaving_atom": 123}, {"atoms": "Si2–F3", "group": "F", "length_ang": 1.672, "bond_order": 0.54, "charge": -0.64, "hydrogen_bonds_accepted": 0, "angle_from_the_leaving_atom": 90}, {"atoms": "Si2–F4", "group": "F", "length_ang": 1.644, "bond_order": 0.58, "charge": -0.59, "hydrogen_bonds_accepted": 1, "angle_from_the_leaving_atom": 123}, {"atoms": "Si2–O13", "group": "OH₂", "length_ang": 1.814, "bond_order": 0.48, "charge": -0.78, "hydrogen_bonds_accepted": 0, "angle_from_the_leaving_atom": 90}], "other_changing_bonds": [{"atoms": "O10–H15", "length_ang": 1.239, "bond_order": 0.38}, {"atoms": "O13–H15", "length_ang": 1.165, "bond_order": 0.45}]}, {"from": "intermediate 3", "to": "intermediate 4", "point": "saddle 6", "what": "Between the two ends of its descents, Si2–O8 forms, H15 moves from O12 to O13 and H20 moves from O10 to O12.", "unstable_mode_per_cm": "76i", "that_mode_mostly_changes": ["Si2–O8"], "free_energy_at_25_C_kJ_per_mol": {"ωB97M-V": 22.7, "PBE0-D3(BJ)": 27.6, "r²SCAN-D4": 17.2, "LC-ωPBE-D3(BJ)": 21.5, "ωB97M-V in C-PCM": 13.3}, "energy_without_thermal_terms_by_ωB97M-V_kJ_per_mol": -37.8, "centre": "Si2", "centre's_charge": 1.96, "centre's_neighbours": [{"atoms": "Si2–O5", "group": "OH, which leaves", "length_ang": 1.726, "bond_order": 0.61, "charge": -0.88, "hydrogen_bonds_accepted": 1}, {"atoms": "Si2–F1", "group": "F", "length_ang": 1.675, "bond_order": 0.52, "charge": -0.64, "hydrogen_bonds_accepted": 0, "angle_from_the_leaving_atom": 89}, {"atoms": "Si2–F3", "group": "F", "length_ang": 1.668, "bond_order": 0.54, "charge": -0.64, "hydrogen_bonds_accepted": 0, "angle_from_the_leaving_atom": 97}, {"atoms": "Si2–F4", "group": "F", "length_ang": 1.697, "bond_order": 0.51, "charge": -0.65, "hydrogen_bonds_accepted": 0, "angle_from_the_leaving_atom": 90}, {"atoms": "Si2–O8", "group": "O(P)", "length_ang": 2.322, "bond_order": 0.2, "charge": -1.01, "hydrogen_bonds_accepted": 0, "angle_from_the_leaving_atom": 83}, {"atoms": "Si2–O13", "group": "OH", "length_ang": 1.725, "bond_order": 0.61, "charge": -0.88, "hydrogen_bonds_accepted": 1, "angle_from_the_leaving_atom": 166}], "other_changing_bonds": [{"atoms": "O10–H20", "length_ang": 1.045, "bond_order": 0.62}, {"atoms": "O12–H20", "length_ang": 1.474, "bond_order": 0.22}]}], "net_reaction": {"about": "That bond's reaction with the neutral reagent, between separate molecules in the continuum with no explicit water, each at 1 mol/L but for water, which is pure. Against eight measured equilibria, ωB97M-V's net reactions are 28 kJ/mol (109%) too favourable for the four in which HF replaces a borate's OH, and 6 (47%) off on average for the rest.", "smiles": "O=P(O)(O)O + O[Si](F)(F)F >> O + O=P(O)(O)O[Si](F)(F)F", "free_energy_at_25_C_kJ_per_mol": {"ωB97M-V": 24.4, "PBE0-D3(BJ)": 24.0, "r²SCAN-D4": 24.9, "LC-ωPBE-D3(BJ)": 23.0, "CCSD(T)": 22.6, "ωB97M-V in C-PCM": 25.2}, "energy_without_thermal_terms_by_ωB97M-V_kJ_per_mol": 8.3}, "other_saddles_or_held_points": {"about": "These are the structures' own B3LYP-D4 energies, with no thermal terms, above the reactants' complex. None is on the paths above.", "list": [{"between": ["intermediate 1", "an adduct"], "is_a_saddle": true, "energy_kJ_per_mol": 18.7, "changing_bonds_ang": ["Si–O 2.17"]}, {"between": ["intermediate 2", "an adduct"], "is_a_saddle": true, "energy_kJ_per_mol": 20.9, "changing_bonds_ang": ["Si–O 2.39"]}, {"between": ["an adduct", "an adduct"], "is_a_saddle": true, "energy_kJ_per_mol": 21.1, "changing_bonds_ang": ["O–H 1.52", "O–H 1.22", "O–H 1.20", "O–H 1.03"]}, {"between": ["intermediate 4", "an adduct"], "is_a_saddle": true, "energy_kJ_per_mol": 26.2, "changing_bonds_ang": ["Si–O 2.85"]}, {"between": ["intermediate 1", "an adduct"], "is_a_saddle": true, "energy_kJ_per_mol": 29.0, "changing_bonds_ang": ["Si–O 2.31", "O–H 1.41", "O–H 1.44", "O–H 1.07", "O–H 1.06"]}, {"between": ["the products' complex", "an adduct"], "is_a_saddle": true, "energy_kJ_per_mol": 39.2, "changing_bonds_ang": ["Si–O 3.20"]}, {"between": ["intermediate 3", "a side reaction's product"], "is_a_saddle": true, "energy_kJ_per_mol": 66.4, "changing_bonds_ang": ["Si–F 2.53", "F–H 1.75"]}]}, "starts_in_the_search": 8731, "series": ["Si–OH, with OH or F on the centre, in which what changes is the number of F groups on the centre", "SiF₃–OH with each etchant"], "structures_ang": {"the separate cluster": ["O -0.261 -1.011 -0.725", "Si -0.049 0.326 0.116", "F -0.227 0.130 1.680", "F 1.379 0.985 -0.089", "F -1.134 1.374 -0.359", "H 0.292 -1.803 -0.622"], "the reactants' complex": ["F 0.364 -2.197 -1.695", "Si 1.515 -1.131 -2.044", "F 2.548 -1.974 -2.937", "F 0.820 -0.147 -3.105", "O 2.147 -0.425 -0.809", "O -0.972 0.836 -0.269", "P -0.285 1.039 1.135", "O 0.451 2.419 0.994", "O -1.221 1.042 2.290", "O 0.789 -0.095 1.294", "O 2.375 2.260 -0.740", "O -2.287 -1.386 -0.404", "O -2.806 -1.225 2.274", "H 1.370 -0.262 0.449", "H 1.222 2.423 0.323", "H -2.527 -1.469 0.555", "H 2.401 1.269 -0.828", "H 3.240 2.512 -0.381", "H -1.492 -0.037 -0.366", "H -1.630 -2.079 -0.576", "H -3.726 -0.988 2.468", "H -2.296 -0.385 2.372"], "saddle 1": ["F 0.491 0.268 -2.681", "Si 1.690 -0.259 -1.774", "F 2.798 -0.557 -2.907", "F 2.383 0.965 -1.008", "O 1.557 -1.649 -1.015", "O 0.264 -1.660 1.181", "P -0.289 -0.249 1.232", "O 0.371 0.575 2.422", "O -1.791 -0.232 1.735", "O -0.122 0.473 -0.090", "O 2.912 1.123 1.890", "O -2.317 1.068 -1.555", "O -3.561 -0.853 -0.097", "H 1.036 -1.727 -0.136", "H 1.344 0.766 2.267", "H -2.470 -0.546 1.056", "H 3.511 0.404 2.145", "H 2.927 1.125 0.917", "H -2.628 1.943 -1.277", "H -1.478 0.917 -1.044", "H -3.218 -0.181 -0.744", "H -3.411 -1.714 -0.517"], "intermediate 1": ["F -1.775 0.950 1.428", "Si -1.084 2.020 0.284", "F -1.408 3.259 1.302", "F -0.403 3.111 -0.820", "O -2.186 1.477 -0.832", "O 2.584 2.326 -0.331", "P 1.770 1.097 -0.218", "O 1.436 0.512 -1.639", "O 0.395 1.244 0.529", "O 2.532 0.006 0.615", "O -1.326 -1.630 0.770", "O -0.242 -1.453 -1.747", "O 1.266 -2.062 1.495", "H -0.682 -1.561 -0.869", "H 0.792 -0.280 -1.666", "H 0.305 -1.977 1.274", "H -1.594 -0.735 1.072", "H -2.059 -2.225 0.990", "H -2.101 1.895 -1.701", "H 0.212 -2.295 -1.910", "H 2.007 -0.813 0.926", "H 1.561 -2.869 1.046"], "saddle 2": ["F -2.100 0.299 1.217", "Si -1.337 1.677 0.760", "F -1.597 2.302 2.298", "F -2.202 2.904 0.117", "O -1.095 0.993 -0.851", "O 2.637 2.625 0.207", "P 1.694 1.488 0.299", "O 1.291 0.834 -1.057", "O 0.316 1.910 0.963", "O 2.287 0.377 1.246", "O 0.854 -1.937 -1.241", "O -1.855 -1.488 -1.550", "O 0.777 -1.735 1.492", "H -1.512 0.111 -1.049", "H 1.208 -1.024 -1.310", "H -0.132 -1.501 1.737", "H -0.925 -1.807 -1.487", "H 1.467 -2.508 -1.729", "H 0.136 0.871 -1.103", "H -2.340 -1.989 -0.877", "H 1.693 -0.435 1.384", "H 0.735 -1.968 0.533"], "intermediate 2": ["F -0.777 -0.414 2.280", "Si 0.073 0.684 1.442", "F 0.173 2.231 1.912", "F 1.461 0.293 2.312", "O -1.534 1.130 0.647", "O 2.110 -1.131 -1.485", "P 0.625 -0.579 -1.309", "O 0.315 0.312 -2.477", "O -0.333 -1.700 -1.012", "O 0.778 0.329 0.005", "O -2.783 -0.952 -0.250", "O -1.231 2.361 -1.616", "O 3.097 -1.629 0.946", "H -0.704 3.174 -1.579", "H 2.588 -0.999 1.493", "H -1.443 1.707 -0.189", "H -2.107 0.334 0.365", "H -1.934 -1.364 -0.573", "H -0.638 1.677 -2.031", "H 2.874 -2.504 1.302", "H 2.517 -1.408 -0.611", "H -3.128 -1.552 0.429"], "saddle 3": ["F 3.018 -0.285 0.620", "Si 1.833 -0.075 -0.431", "F 2.434 -0.688 -1.763", "F 1.716 1.503 -0.526", "O -0.027 0.457 -2.398", "O 0.583 -0.859 0.161", "P -1.030 -0.887 0.432", "O -1.089 -1.060 2.000", "O -1.567 0.445 -0.014", "O -1.564 -2.123 -0.212", "O -0.862 -2.188 -2.874", "O 0.031 0.940 3.256", "O -0.617 2.650 1.246", "H -0.281 -0.442 -2.708", "H -0.658 -0.302 2.521", "H -0.730 0.682 -1.756", "H -1.127 -2.261 -1.925", "H -0.118 -2.802 -2.973", "H 0.992 0.812 3.293", "H -0.112 1.656 2.581", "H 0.160 2.938 0.744", "H -0.984 1.889 0.725"], "the products' complex": ["F 1.003 -2.480 -3.127", "Si 1.281 -1.505 -1.904", "F 1.667 -2.445 -0.690", "F 2.554 -0.655 -2.304", "O 2.027 0.300 0.698", "O 0.044 -0.553 -1.625", "P -1.504 -0.542 -1.062", "O -1.453 -1.623 0.092", "O -1.689 0.847 -0.517", "O -2.394 -1.023 -2.150", "O 0.548 2.386 -0.281", "O -0.035 -0.830 2.104", "O -1.750 1.351 2.174", "H 2.764 0.643 1.225", "H -0.890 -1.352 0.903", "H 1.573 1.102 0.336", "H -0.283 1.866 -0.423", "H 0.820 2.671 -1.166", "H 0.763 -0.443 1.659", "H -0.593 -0.048 2.325", "H -2.625 1.141 2.533", "H -1.825 1.191 1.201"], "intermediate 3": ["F -2.633 2.281 -1.035", "Si -1.453 1.132 -1.470", "F -2.039 1.124 -2.999", "F -0.303 -0.037 -1.929", "O -0.208 2.182 -1.080", "O 0.242 -0.609 2.178", "P 0.148 -2.092 1.653", "O -0.131 -3.040 2.755", "O 1.505 -2.453 0.942", "O -0.968 -2.125 0.543", "O 2.142 -0.837 -0.975", "O 1.521 1.203 0.788", "O -2.057 0.034 -0.354", "H -0.513 3.055 -0.790", "H -1.352 -1.249 0.205", "H 1.759 -1.862 0.148", "H 2.239 -0.051 -0.395", "H 1.301 -0.648 -1.440", "H 1.943 1.904 1.307", "H 0.727 0.081 1.619", "H -2.791 0.355 0.191", "H 0.924 1.652 0.138"], "intermediate 4": ["F 1.048 1.100 -1.041", "Si -0.038 1.444 0.252", "F -1.322 1.801 1.286", "F 0.341 3.082 0.123", "O 1.121 1.144 1.489", "O -0.975 -2.335 -1.129", "P -0.062 -1.654 -0.168", "O -0.546 -0.262 0.270", "O 1.409 -1.472 -0.758", "O 0.127 -2.543 1.112", "O 1.339 -1.107 2.894", "O -1.892 -0.293 -2.715", "O -1.307 1.727 -1.175", "H 1.630 1.925 1.745", "H -2.163 2.041 -0.842", "H 1.556 -0.537 -1.038", "H 1.309 -0.228 2.418", "H 0.632 -2.057 1.856", "H -1.510 0.937 -1.783", "H -1.385 -0.286 -3.541", "H -1.596 -1.104 -2.230", "H 2.280 -1.325 2.976"], "saddle 4": ["F -2.779 1.516 -2.036", "Si -1.238 1.473 -1.641", "F -0.743 2.910 -2.167", "F -0.431 0.500 -2.620", "O -0.839 1.486 -0.101", "O 1.135 -0.407 2.561", "P -0.066 -1.354 2.084", "O -0.466 -2.214 3.232", "O 0.556 -2.295 0.950", "O -1.152 -0.486 1.462", "O 1.737 -0.969 -1.026", "O 1.855 1.291 0.589", "O -2.101 -0.892 -1.027", "H -0.954 0.695 0.547", "H -1.820 -0.985 -0.085", "H 0.953 -1.807 0.167", "H 1.915 -0.120 -0.562", "H 1.130 -0.734 -1.745", "H 2.478 2.025 0.701", "H 1.438 0.253 1.879", "H -1.599 -1.570 -1.503", "H 0.993 1.686 0.344"], "saddle 5": ["F -2.768 1.355 -2.269", "Si -1.300 1.112 -1.608", "F -0.699 2.496 -2.327", "F -0.311 0.186 -2.539", "O -0.874 1.685 -0.113", "O 1.069 -0.486 2.475", "P -0.042 -1.517 1.985", "O -0.371 -2.435 3.106", "O 0.598 -2.343 0.790", "O -1.225 -0.700 1.433", "O 1.863 -0.924 -1.011", "O 1.773 1.319 0.617", "O -1.926 -0.404 -0.833", "H -1.051 1.105 0.653", "H -1.577 -0.678 0.245", "H 1.057 -1.800 0.069", "H 1.999 -0.086 -0.514", "H 1.240 -0.684 -1.719", "H 2.373 2.054 0.814", "H 1.335 0.216 1.815", "H -2.088 -1.184 -1.385", "H 0.926 1.714 0.314"], "saddle 6": ["F -0.252 -0.673 1.535", "Si 0.395 0.872 1.546", "F 0.478 1.022 3.206", "F 1.037 2.405 1.209", "O -1.202 1.499 1.360", "O -1.383 -1.034 -1.511", "P -0.024 -0.308 -1.777", "O 0.300 0.740 -0.770", "O -0.089 0.281 -3.257", "O 1.045 -1.416 -1.987", "O -3.012 0.234 -0.040", "O 2.342 -2.083 0.065", "O 1.955 0.171 1.321", "H -2.358 0.727 0.548", "H 2.207 -1.248 0.614", "H -0.771 0.963 -3.386", "H -2.068 -0.532 -0.915", "H -3.500 -0.361 0.550", "H 1.909 -2.797 0.558", "H 1.565 -1.732 -1.138", "H 2.636 0.822 1.105", "H -1.211 2.446 1.164"]}, "run_times": ["search by a learned potential (OrbMol-v2) plus a model of solvation, 4 runs (11 to 22 atoms): 78 to 1,373 s each on 16 vCPUs (AMD EPYC, Intel Xeon).", "convergence of saddles, with the descents to their ends, by B3LYP-D4 in C-PCM water, in PySCF, 21 runs (22 atoms): 86 to 812 s each on 8 vCPUs (AMD EPYC, Intel Xeon).", "relaxation of the lowest candidates by B3LYP-D4 in C-PCM water, in PySCF, 6 runs (22 atoms): 241 to 598 s each on 8 vCPUs (AMD EPYC, Intel Xeon).", "vibrations by B3LYP-D4 in C-PCM water, in PySCF, 14 runs (11 to 22 atoms): 85 to 1,115 s each on 16 vCPUs (AMD EPYC, Intel Xeon).", "def2-TZVPD single points in PySCF, in four functionals in SMD water, and in ωB97M-V also in C-PCM and a vacuum, 21 runs (3 to 22 atoms): 18 to 1,155 s each on 4 vCPUs (AMD EPYC, Intel Xeon).", "search by a learned potential (OrbMol-v2) plus a model of solvation, 3 runs (3 to 8 atoms): 10 to 161 s each on 4 vCPUs (AMD EPYC).", "relaxation of the lowest candidates by B3LYP-D4 in C-PCM water, in PySCF, 5 runs (3 to 16 atoms): 16 to 437 s each on 4 vCPUs (AMD EPYC).", "vibrations by B3LYP-D4 in C-PCM water, in PySCF, 3 runs (3 to 8 atoms): 7 to 79 s each on 4 vCPUs (AMD EPYC)."]}